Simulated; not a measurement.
{"formula": "Na2SrCdAs2", "space_group": "Pmc2_1", "property": "electric field gradients and quadrupole couplings", "method": {"name": "r²SCAN+rVV10", "program": "dft", "known_error": "In our tests on 74 crystals, 83 quadrupole couplings of various elements lay typically 10% from the measured ones, and within 25% four times in five, though small ones can be far off."}, "notes": ["The gradients are for atoms at rest. Vzz is the tensor's principal value of largest size. A coupling is the size of eQVzz/h, for the isotope's tabulated quadrupole moment Q (Stone, IAEA, INDC(NDS)-0833, 2021). A site's number counts its element's sites in the structure's order."], "caution": "Some of these results are doubtful; see the notes after them.", "values": {"sites": {"Na1": {"Vzz_1e21_V_per_m2": -0.53, "asymmetry": 0.94, "isotope": "23Na", "quadrupole_coupling_size_MHz": 1.34, "highest_NQR_line_MHz": 0.764}, "Na2": {"Vzz_1e21_V_per_m2": 0.27, "asymmetry": 0.21, "isotope": "23Na", "quadrupole_coupling_size_MHz": 0.673, "highest_NQR_line_MHz": 0.339}, "Sr": {"Vzz_1e21_V_per_m2": 2.92, "asymmetry": 0.23, "isotope": "87Sr", "quadrupole_coupling_size_MHz": 21.5, "highest_NQR_line_MHz": 3.57}, "Cd": {"Vzz_1e21_V_per_m2": -5.99, "asymmetry": 0.94}, "As1": {"Vzz_1e21_V_per_m2": -13.1, "asymmetry": 0.67, "Vzz_axis": "at 87° to its shortest bond (to Cd)", "isotope": "75As", "quadrupole_coupling_size_MHz": 98.9, "highest_NQR_line_MHz": 53.0}, "As2": {"Vzz_1e21_V_per_m2": -13.6, "asymmetry": 0.96, "Vzz_axis": "along a", "isotope": "75As", "quadrupole_coupling_size_MHz": 102, "highest_NQR_line_MHz": 58.5}}}, "structure": {"cell": {"a": 4.495, "b": 8.624, "c": 7.629}, "sites": [["Na", "2a", 0, 0.1665, 0], ["Na", "2b", 0.5, 0.0782, 0.3256], ["Sr", "2a", 0, 0.436, 0.3711], ["Cd", "2b", 0.5, 0.3067, 0.7135], ["As", "2a", 0, 0.1522, 0.6167], ["As", "2b", 0.5, 0.378, 0.0817]], "relaxed_in": "r²SCAN+rVV10", "starting_structure": "a calculated one, made by putting other elements into a structure from the Materials Project or the Crystallography Open Database and relaxing it with the learned potential PET-OMat"}, "ground_state": {"method": "r²SCAN+rVV10", "program": "dft", "energy_above_hull_meV_per_atom": 0, "magnetic_order": "none"}, "notes_on_the_results": {"notes": ["By Löwdin's projections, As1's p orbital along the axis of Vzz holds 1.61 electrons, and the two across it 1.47 each on average; As2's p orbital along the axis of Vzz holds 1.52 electrons, and the two across it 1.42 each on average. These counts move charge from anions to cations, so they compare only between sites with like neighbours, and to about 0.03 electron. In our tests an imbalance of under 0.2 electron followed the gradient poorly.", "Where the asymmetry is near 1, Vzz's sign and axis say little.", "The remaining notes are on the crystal's structure and ground state.", "At its size, the gap in r²SCAN+rVV10 is typically 20 to 40% too narrow, by our tests, and can be under half the real one."]}, "run_times": {"this_property": ["r²SCAN+rVV10 single point with electric field gradients (12 atoms, 144 k-points): 34 s on 4 vCPUs (AMD EPYC).", "r²SCAN+rVV10 single point (12 atoms, 144 k-points): 35 s on 4 vCPUs (AMD EPYC).", "Together these used 4.6 vCPU-minutes."]}}